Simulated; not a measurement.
{"formula": "Fr2KAm2Si4O14", "space_group": "Cmmm", "property": "magnetic ordering temperature, exchange couplings and magnons", "method": {"name": "r²SCAN linear response, with a classical Monte Carlo", "program": "The DFT code and UppASD 6.0.2", "known_error": "Our tests had too few crystals with such spins to give its error, but a weak ferromagnet's temperature can be over ten times too high."}, "notes": ["These values belong to the calculated collinear order, which may well not be the real one, and another order would have others.", "The spins are turned slightly, with all the electrons free to relax, and the energy is mapped on E = −Σ J e·e over pairs of unit vectors, so a positive J favours parallel spins.", "The response is on a k-mesh of 343 points, with 242 empty bands and a smearing of 0.1 eV.", "The Curie–Weiss temperature is much rougher than an ordering temperature, and can have the wrong sign where couplings compete.", "An element's sites are numbered as they come in the structure.", "The remaining notes are on the crystal's structure and ground state.", "Nearly all the compounds of Am and Fr from which the hull is built are copies of like elements' compounds, so a missing competing phase is likelier than usual.", "A partly filled 5f shell has several states in r²SCAN, and a calculation can end in one that is up to 0.1 eV per atom above the lowest, with another gap and another ranking of the magnetic orders. In our tests against measurement, r²SCAN bound trivalent americium too weakly, by about 0.8 eV for each Am atom, and tetravalent by 0.4. So it can make americium divalent where it really isn't.", "The ground state's moments on americium are the spins alone, without the orbital moments that spin–orbit coupling brings. In trivalent americium, the usual kind, the orbital moment cancels the spin, so americium may really have no moment.", "r²SCAN can give a metal moments that are too large, or that the real one lacks, and can choose the wrong order."], "caution": "Some of these results are doubtful; see the notes after them.", "structure": {"cell": {"a": 8.445, "b": 11.693, "c": 7.544}, "sites": [["Fr", "4i", 0, 0.2772, 0], ["K", "2c", 0.5, 0, 0.5], ["Am", "4f", 0.25, 0.25, 0.5], ["Si", "8o", 0.1917, 0, 0.2092], ["O", "4g", 0.2459, 0, 0], ["O", "4j", 0, 0.2484, 0.5], ["O", "4k", 0, 0, 0.213], ["O", "16r", 0.2366, 0.3852, 0.2957]], "relaxed_in": "r²SCAN", "starting_structure": "a guess, made by putting other elements into another crystal's structure, with its cell estimated from like compounds, by learned potentials and a fit to DFT's volumes"}, "values": {"curie_temperature_K": null}, "ground_state": {"method": "r²SCAN", "program": "dft", "energy_above_hull_meV_per_atom": 0, "magnetic_order": "ferromagnetic", "kind_of_order_is_decided_in_this_method": false}, "notes_on_the_results": {"notes": ["Because of the f moments of Am, none of the figures below is given as a value.", "In this calculation it is an insulator, with a gap of 0.29 eV. That is judged on a k-mesh, between whose points so narrow a gap may close. Its spins are Am 4.50 μB, with what they induce around them. The moment on O2 (0.24 μB) counts as induced, and not as a spin. Spin–orbit coupling is left out, and the functional describes the f moments of Am badly, so what follows may be far from the truth.", "The chief couplings in meV, each with the first atom's number of such neighbours: Am–Am +67.8 (2 at 4.22 Å), +0.16 (2 at 5.85 Å), −1.3 (2 at 8.45 Å), −0.03 (4 at 9.54 Å).", "All of one atom's couplings add up to: Am +133 meV. The model fades them out between 7 and 14 Å, and each sum is of the faded ones, though the chief couplings are given whole.", "This order isn't quite stable in the model, but cooling it in UppASD finds nothing that is lower by a thousandth of its energy.", "In a classical Monte Carlo (UppASD) it orders at 30 K, against 516 K in mean field. Its couplings of over a twentieth of the strongest join the spins only into chains. The Monte Carlo's figure then rests on what little holds the order together, and on the shape of the sample that was simulated, so it isn't given as a value. Whether and where the real crystal orders would also depend on quantum fluctuations and on the anisotropy, which is left out. The Curie–Weiss temperature is +515 K for these classical spins, and would be (S + 1)/S times that for quantum spins S with the same magnons.", "Magnons, by UppASD's linear spin-wave theory without anisotropy: their band is 121 meV wide, and some spins twist almost freely, at least in one direction, so no stiffness is given for the long waves.", "The remaining notes are on the crystal's structure and ground state.", "The magnetic order is undecided, since the lowest states are too close to rank with confidence.", "r²SCAN puts the filled 5f levels of americium too high and the empty ones too low, which can close a gap, and then makes its magnetic order unreliable. Such salts are usually insulators, so the real crystal may well have a gap.", "Spin–orbit coupling takes the ground state's density of states at the Fermi level from 0.03 to 0.00 per eV per atom."]}, "run_times": {"this_property": ["r²SCAN single point (23 atoms, 48 k-points, spin-polarised, light settings): 63 s on 4 vCPUs (Intel Xeon).", "r²SCAN single point with exchange couplings (23 atoms, 7×7×7 k-mesh, spin-polarised): 45 min on 32 vCPUs (Intel Xeon).", "UppASD, classical Heisenberg Monte Carlo temperature scan with the model's ground state and spin waves (2 spins and 60 couplings per cell, supercells of some thousands of spins): 27 s on 16 vCPUs (AMD EPYC).", "Together these used 24 vCPU-hours."]}}